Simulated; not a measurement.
{"formula": "Au3In", "space_group": "Pmmn", "property": "a calculation that gave no result", "of": {"calculation": "the vibrations' shifts with pressure"}, "method": {"name": "the vibrations' shifts with pressure, for the crystal as relaxed in r²SCAN", "program": "dft"}, "caution": "Some of these results are doubtful; see the notes after them.", "structure": {"origin_choice": 2, "cell": {"a": 4.745, "b": 6.01, "c": 5.157}, "sites": [["Au", "2a", 0.25, 0.25, 0.1612], ["Au", "4e", 0.25, 0.0016, 0.6651], ["In", "2b", 0.25, 0.75, 0.1707]], "relaxed_in": "r²SCAN", "starting_structure": "a measured one from the Crystallography Open Database"}, "ground_state": {"method": "r²SCAN", "program": "dft", "energy_above_hull_meV_per_atom": 1, "magnetic_order": "none"}, "notes_on_the_results": {"notes": ["No shifts with pressure are given, since the cell's shape doesn't follow smoothly.", "The remaining notes are on the crystal's structure and ground state.", "Learned potentials relaxed some other structures of this formula and put them higher, and DFT didn't calculate them, so one may still be lower."]}, "run_times": {"this_calculation": ["r²SCAN relaxation in a fixed cell, 8 runs (8 atoms, 588 k-points, 3 steps): 12 to 18 s each on 16 vCPUs (AMD EPYC), summing to 1.9 min."]}}